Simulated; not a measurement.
{"formula": "Na3NbS4", "space_group": "Fdd2", "property": "refractive index and optical absorption", "method": {"name": "r²SCAN by independent particles, moved to HSE06's gap, without excitons, local fields, phonons or spin–orbit coupling", "program": "dft", "known_error": "In our tests on 54 crystals with direct gaps over 1.2 eV, it missed the refractive index measured below the gap by 3% on average, while Abbe numbers were about a quarter too high, and absorption near the edge was often only half the measured."}, "notes": ["The onsets share the error of HSE06's gap. In our tests on 150 semiconductors to which it gave 1 to 4 eV, HSE06 missed the measured gap by 0.3 eV on average, and was up to about 1 eV too narrow in ionic ones.", "The remaining notes are on the crystal's structure and ground state.", "The gap in r²SCAN is typically 20 to 30% too narrow, by our tests."], "values": {"refractive_index_at_long_wavelengths": 2.19, "electronic_permittivity": 4.8, "refractive_index_at_589_nm": 2.34, "refractive_index_at_589_nm_by_polarisation": {"along a": 2.34, "along b": 2.32, "along c": 2.36}, "birefringence_at_long_wavelengths": 0.028, "birefringence_at_589_nm": 0.037, "abbe_number": 9.7, "onset_of_direct_absorption_at_1_per_μm_eV": 3.29, "onset_above_band_gap_eV": 0.1, "onset_of_direct_absorption_at_10_per_μm_eV": 3.47, "direct_absorption_at_589_nm_per_μm": 0, "efficiency_of_an_ideal_solar_cell_0.5_μm_thick_by_direct_absorption_percent": 2.4}, "structure": {"cell": {"a": 27.14, "b": 28.484, "c": 7.907}, "sites": [["Na", "8a", 0, 0, 0], ["Na", "8a", 0, 0, 0.4836], ["Na", "16b", 0.0029, 0.2467, 0.0143], ["Na", "16b", 0.0261, 0.3771, 0.7277], ["Na", "16b", 0.0938, 0.1442, 0.366], ["Na", "16b", 0.1101, 0.3437, 0.1552], ["Na", "16b", 0.1209, 0.4725, 0.2219], ["Nb", "16b", 0.0105, 0.1147, 0.7974], ["Nb", "16b", 0.1233, 0.007, 0.293], ["S", "16b", -0.0005, 0.3446, 0.0532], ["S", "16b", 0.0504, 0.1586, 0.9959], ["S", "16b", 0.0547, 0.0487, 0.7443], ["S", "16b", 0.0564, 0.0536, 0.2486], ["S", "16b", 0.0645, 0.4062, 0.4069], ["S", "16b", 0.0753, 0.2869, 0.7444], ["S", "16b", 0.0833, 0.2497, 0.2959], ["S", "16b", 0.0962, 0.4359, 0.8888]], "relaxed_in": "r²SCAN", "starting_structure": "a calculated one from the Materials Project"}, "ground_state": {"method": "r²SCAN", "program": "dft", "energy_above_hull_meV_per_atom": 0, "magnetic_order": "none"}, "notes_on_the_results": {"notes": ["Every transition is moved up by 0.61 eV, which makes the least direct gap 3.19 eV, as in HSE06. That is also its band gap.", "The transition across r²SCAN's least direct gap, at Γ, is weak: its Kane energy 2|p|²/m is 0.12 eV, as a mean over polarisations (0.00 along a, 0.36 along b and 0.00 along c). The first transition at that point whose mean Kane energy is 1 eV or more lies 0.31 eV higher.", "Some polarisation reaches 1 per μm at 3.25 eV, and at 3.34 eV all of them do, a spread of 0.08 eV. By axis, it is first reached at 3.27 eV along a, 3.25 eV along b and 3.34 eV along c.", "Up to 10 eV, the mean ε₂, smoothed by 0.1 eV, has peaks of 6.5 at 3.9 eV, 6.3 at 4.8 eV and 5.2 at 6.4 eV.", "Sunlight (AM1.5G) offers 1.1 mA/cm² above the band gap of 3.19 eV, of which a film 500 nm thick on a mirror, with no reflection at its front, absorbs 0.9. With only the radiative loss of a perfect absorber with that gap, a film's efficiency would be 2.4%."]}, "run_times": {"this_property": ["HSE06 single point with band energies (64 atoms, 3 k-points, bands at 5 k-points): 1.8 min on 32 vCPUs (AMD EPYC).", "r²SCAN single point with independent-particle optics (64 atoms, 12 k-points, 6-point k-mesh for the optics, 575 bands, k·p interpolation between the k-points): 5.2 min on 16 vCPUs (Intel Xeon).", "r²SCAN single point with independent-particle optics (64 atoms, 12 k-points, 1 k-point for the optics, 164 empty bands): 82 s on 16 vCPUs (AMD EPYC).", "Together these used 2.7 vCPU-hours."]}}